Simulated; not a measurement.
{"formula": "CuHg2GaSe4", "space_group": "I-42m", "property": "surface energy and work function", "of": {"face": "(1 1 0)", "termination": "half a plane of Hg2Se2, with CuGaSe2 at 2.05 Å beneath it as cut"}, "method": {"name": "r²SCAN+rVV10 on a slab", "program": "dft", "known_error": "In our r²SCAN tests, work functions were 0.2 eV too low on average and up to 0.7 (37 faces of 16 crystals), and five elements' mean surface energies within 21% of measurement; compounds' are untested."}, "notes": ["The surface stress is rough: in our test on one face of a metal, it went from 0.8 to 1.9 N/m with the mesh and the thickness.", "The cut leaves half of one plane on each side, and a face that ends in a whole plane can have very different values.", "The cut breaks 8.2 Hg–Se (2.65 Å) and 4.1 Cu–Se (2.41 Å) bonds per nm², for the two new faces together.", "The slab is bare and stoichiometric. A learned potential (PET-OMat) chose its cut and starting positions, from which r²SCAN+rVV10 relaxed it. A reconstruction may have been missed, and no other thickness was tried.", "The values leave out spin–orbit coupling.", "The remaining notes are on the crystal's structure and ground state.", "r²SCAN+rVV10 puts Cu's and Ag's filled d levels too high, so such a compound's gap is typically 0.6 to 1.1 eV too narrow, and can close."], "caution": "Some of these results are doubtful; see the notes after them.", "values": {"surface_energy_J_per_m2": 0.48, "work_function_eV": null, "tensile_surface_stress_averaged_over_directions_N_per_m": 0.4, "outer_atoms_move_out_from_slab_middle_A": {"Hg": -0.75, "Se": 0.11}}, "structure": {"cell": {"a": 5.789, "c": 11.952}, "sites": [["Cu", "2a", 0, 0, 0], ["Hg", "4d", 0, 0.5, 0.25], ["Ga", "2b", 0, 0, 0.5], ["Se", "8i", 0.2486, 0.2486, 0.1085]], "relaxed_in": "r²SCAN+rVV10", "starting_structure": "a calculated one, made by putting other elements into a structure from the Materials Project or the Crystallography Open Database and relaxing it with the learned potential PET-OMat", "slab": {"atoms": 24, "thickness_A": 12.3, "surface_cell": {"a": 7.24, "b": 7.24, "gamma": 111.2}}}, "ground_state": {"method": "r²SCAN+rVV10", "program": "dft", "energy_above_hull_meV_per_atom": 24, "magnetic_order": "none"}, "notes_on_the_results": {"notes": ["The crystal has next to no gap, but the slab has one of 0.66 eV, and its Fermi level is taken at the middle of that. So its levels are unreliable, and aren't given as values.", "Relaxing moves Hg atoms by up to 1.1 Å, so the values are of a face that has rearranged, and may no longer end as it was cut.", "Another cut of this face gives 0.42 J/m², as the mean of its two sides."]}, "run_times": {"this_property": ["The learned potential PET-OMat, first guess at the structure, which DFT may not use (8 atoms): 10 s on 4 vCPUs (Intel Xeon).", "The learned potential PET-OMat, screening and relaxations of candidate slabs, 3 runs (at most 112 atoms): from 24 s (1 face) to 5.1 min (13 faces) on 16 vCPUs, summing to 6.6 min.", "r²SCAN+rVV10 relaxation in a fixed cell (24 atoms, 49 k-points, cell with vacuum, 4 steps): 43 s on 16 vCPUs (AMD EPYC).", "r²SCAN+rVV10 single point, 3 runs: from 2.0 min (8 atoms, 1,024 k-points) to 2.4 min (8 atoms, 1,100 k-points) on 4 vCPUs (Intel Xeon), summing to 6.7 min.", "r²SCAN+rVV10 single point (16 atoms, 650 k-points): 81 s on 16 vCPUs (AMD EPYC).", "r²SCAN+rVV10 single point with band energies (24 atoms, 100 k-points, bands at 28 k-points, cell with vacuum): 89 s on 16 vCPUs (AMD EPYC).", "r²SCAN+rVV10 relaxation in a fixed cell, 3 runs (cell with vacuum): from 78 s (24 atoms, 25 k-points, 6 steps) to 4.7 min (48 atoms, 21 k-points, 7 steps) on 16 vCPUs (Intel Xeon), summing to 7.8 min.", "r²SCAN+rVV10 single point, 3 runs (cell with vacuum): from 84 s (24 atoms, 64 k-points) to 4.7 min (48 atoms, 50 k-points) on 16 vCPUs (Intel Xeon), summing to 8.0 min.", "r²SCAN+rVV10 single point with band energies, 3 runs (cell with vacuum): from 1.8 min (24 atoms, 64 k-points, bands at 20 k-points) to 6.4 min (48 atoms, 50 k-points, bands at 18 k-points) on 16 vCPUs (Intel Xeon), summing to 10 min.", "Together these used 10 vCPU-hours.", "These runs were for 4 cuts of its faces together."]}}